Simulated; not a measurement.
{"reaction": "TiCl3(OiPr) → TiCl2(OiPr) + Cl", "what": "Loss of Cl from trichloro(isopropoxo)titanium as a radical, in the gas", "ligands": {"OiPr": "isopropoxo"}, "about": "Each species is calculated as one uncharged molecule in vacuum, in its lowest form found, whatever its form in a real solid, liquid or vapour. Molecules are chosen to fill series, and some have never been made.", "series": ["Loss of Cl from MCl3(OiPr) as a radical, in the gas", "Loss of X from Ti(OiPr)X3 as a radical, in the gas", "Loss of Cl from TiCl3Z as a radical, in the gas", "Loss of Cl from TiClₙ(OiPr)₄₋ₙ as a radical, in the gas"], "method": {"program": "The DFT code, in Gaussian basis sets, with all electrons and scalar relativity (X2C).", "structures": "Shapes, conformers and spins were searched with the learned potential OrbMol-v2. The lowest few of each spin were then relaxed in PBE0-D3(BJ), which also gave the harmonic vibrations. That used x2c-TZVPPall on C and H, and the energies' basis on other atoms.", "energies": "Single points on those structures, each with a search for lower electronic states, in x2c-TZVPPall (quadruple zeta from K on) with added diffuse functions, and with no counterpoise correction. Open shells are unrestricted, and so is a singlet where that lowers it. Each species has the spin that is lowest in ωB97M-V, which is the main method. ωB97M(2) is a double hybrid. Its second-order term can fail badly for a partly filled d shell, above all in the first row.", "CCSD(T)": "On restricted Hartree–Fock orbitals, in x2c-TZVPPall, plus MP2's change on going to x2c-QZVPPall with added diffuse functions. Hf to Hg instead have cc-pwCVTZ-PP and cc-pwCVQZ-PP, with core potentials. The valence is correlated, with any shells just under it, and the rest is frozen. It isn't extrapolated to a complete basis.", "thermal_terms": "An ideal gas at 1 bar, of rigid rotors with PBE0-D3(BJ)'s unscaled harmonic vibrations. The entropy of modes under about 100 cm⁻¹ is damped by Grimme's formula. Only one conformer counts, so entropies and free energies of floppy molecules are rough. All the methods share these terms, and the spin–orbit shift.", "charges_and_bond_orders": "Intrinsic charges and spin populations come from the DFT code's own form of intrinsic atomic orbitals, and bond orders are Wiberg–Mayer indices in similar orbitals.", "spin_orbit_coupling": "Only degenerate radicals' first-order lowering is counted, from their PBE0 orbitals, or for a free atom from the DFT code's built-in PBE atom."}, "check_against_measurements": "On 30 measured transition metals' bond enthalpies (nearly all to F, Cl or methyl, and none of them to Zr or Hf), ωB97M-V is off by a mean of 18 kJ/mol (4.8%), and passes the marks that were set beforehand. Its changes between like molecules are 23% off, and 47 of the 49 clear ones have the right sign. The other methods' mean errors are PBE0-D3(BJ) 3.7%, r²SCAN-D4 6.2%, ωB97M(2) 5.3%, CCSD(T) 3.8% on 25. CCSD(T)'s leaves out 1 case with a free Cu atom or opposed spins, withheld by a rule made after this check showed that such values can be far off.", "check_of_the_search": "Of 139 random reactions that were searched again, with 2.5 times the effort and other random starts, 0 of 263 species and 2 of 32 saddles came out over 4 kJ/mol lower. The largest fall in a barrier was 41 kJ/mol (13%). The reaction enthalpies moved by a mean of 0.1 kJ/mol (0.04%). That leaves out 1 whose repeat hadn't ended.", "products_less_reactants": {"enthalpy_at_298_K_kJ_per_mol": {"ωB97M-V": 371.8, "PBE0-D3(BJ)": 386.8, "r²SCAN-D4": 419.7, "ωB97M(2)": 394.5, "CCSD(T)": 391.2}, "agreement": "The 5 values agree on its sign. They span 48 kJ/mol, or 13% of ωB97M-V's.", "its_parts_kJ_per_mol": {"ωB97M-V electronic energy": 378.3, "spin–orbit shift": -3.7, "PBE0-D3(BJ) zero-point energy": -5.4, "heating to 298 K": 2.5}, "PBE0-D3(BJ)_entropy_at_298_K_J_per_mol_K": 146, "ωB97M-V_Gibbs_energy_at_1_bar_kJ_per_mol": {"298 K": 328, "500 K": 298, "700 K": 269}, "D3(BJ)_dispersion's_part_of_PBE0's_value_kJ_per_mol": 10.6}, "the_broken_bond_in_PBE0-D3(BJ)": {"ligand": "Cl", "distances_Å": {"Ti–Cl": 2.192}, "bond_order": 0.98, "relaxed_force_constant_N_per_m": 246, "ligand's_intrinsic_charge_e": -0.37, "ligand's_Bader_charge_e": -0.57, "electronic_energy_to_part_the_unrelaxed_fragments_kJ_per_mol": 426, "their_relaxation_afterwards_kJ_per_mol": {"the rest": -33, "the ligand": 0}}, "ceilings_on_the_rate": {"method": "A rough ceiling, as no path was searched: the equilibrium constant, times the rate at which the two products would rejoin if every collision of hard spheres 5 Å across did so, and at most kT/h. A barrier to rejoining, a change of spin or the need to line up makes the real rate lower, perhaps by powers of ten. It's the forward rate alone, in the high-pressure limit, so a small molecule at a reactor's pressure can be far slower, and a surface far faster. The rates aren't checked against measurements, and an error of 10 kJ/mol changes one 8-fold at 300 °C. The methods share their entropies, whose error can be tenfold too, and isn't in the spread.", "200 °C": {"log10_of_the_rate_per_s": {"ωB97M-V": -23.5, "PBE0-D3(BJ)": -25.2, "r²SCAN-D4": -28.8, "ωB97M(2)": -26.0, "CCSD(T)": -25.7}, "spread_across_methods_in_powers_of_ten": 5.3, "in_ωB97M-V": {"set_by": "the products' parting", "ΔH_kJ_per_mol": 372, "log10_of_the_prefactor_of_exp(−ΔH/RT)_per_s": 17.5}}, "300 °C": {"log10_of_the_rate_per_s": {"ωB97M-V": -16.4, "PBE0-D3(BJ)": -17.8, "r²SCAN-D4": -20.8, "ωB97M(2)": -18.5, "CCSD(T)": -18.2}, "spread_across_methods_in_powers_of_ten": 4.4, "in_ωB97M-V": {"set_by": "the products' parting", "ΔH_kJ_per_mol": 372, "log10_of_the_prefactor_of_exp(−ΔH/RT)_per_s": 17.5}}, "400 °C": {"log10_of_the_rate_per_s": {"ωB97M-V": -11.4, "PBE0-D3(BJ)": -12.5, "r²SCAN-D4": -15.1, "ωB97M(2)": -13.1, "CCSD(T)": -12.9}, "spread_across_methods_in_powers_of_ten": 3.7, "in_ωB97M-V": {"set_by": "the products' parting", "ΔH_kJ_per_mol": 372, "log10_of_the_prefactor_of_exp(−ΔH/RT)_per_s": 17.5}}}, "species": [{"species": "TiCl3(OiPr)", "name": "trichloro(isopropoxo)titanium", "formula": "C3H7Cl3OTi", "spin": "singlet", "starts_relaxed": {"by the learned potential": 24, "by DFT, until clearly higher": 3}, "in_PBE0-D3(BJ)": {"bonds_to_the_centre": [{"ligand": "Cl", "count": 3, "distances_Å": {"Ti–Cl": 2.191}, "bond_order": 0.98, "relaxed_force_constant_N_per_m": 245, "ligand's_intrinsic_charge_e": -0.37}, {"ligand": "OiPr", "count": 1, "distances_Å": {"Ti–O": 1.715}, "bond_order": 1.25, "relaxed_force_constant_N_per_m": 495, "ligand's_intrinsic_charge_e": -0.16}], "angles_degrees": {"Cl–Ti–Cl": [110, 111], "Cl–Ti–O": [108, 109]}, "centre's_charge_e": {"intrinsic": 1.26, "Bader": 2.14}, "dipole_moment_D": 4.15, "highest_filled_level_eV": -8.95, "orbital_gap_eV": 6.14, "zero_point_energy_kJ_per_mol": 269.6, "entropy_at_298_K_J_per_mol_K": 458, "strongest_harmonic_infrared_bands_[cm⁻¹,km/mol]": [[493, 318], [1066, 158], [1165, 476], [1192, 63], [3144, 56]], "atoms_Å": "Ti 0.000 0.000 0.000; Cl -0.423 -0.216 2.139; Cl 1.832 -1.073 -0.546; Cl -1.705 -0.721 -1.173; C -1.082 3.330 -1.462; C 0.049 3.070 -0.493; C -0.168 3.696 0.867; O 0.203 1.670 -0.334; H -2.024 2.958 -1.056; H -1.180 4.403 -1.638; H -0.897 2.838 -2.417; H 0.994 3.425 -0.919; H -0.235 4.780 0.769; H 0.656 3.459 1.540; H -1.095 3.329 1.310"}}, {"species": "TiCl2(OiPr)", "name": "dichloro(isopropoxo)titanium", "formula": "C3H7Cl2OTi", "spin": "doublet", "⟨S²⟩_in_ωB97M-V": 0.752, "starts_relaxed": {"by the learned potential": 32, "by DFT, until clearly higher": 2}, "in_PBE0-D3(BJ)": {"bonds_to_the_centre": [{"ligand": "Cl", "count": 2, "distances_Å": {"Ti–Cl": 2.222}, "bond_order": 0.88, "relaxed_force_constant_N_per_m": 222, "ligand's_intrinsic_charge_e": -0.47}, {"ligand": "OiPr", "count": 1, "distances_Å": {"Ti–O": 1.744}, "bond_order": 1.15, "relaxed_force_constant_N_per_m": 477, "ligand's_intrinsic_charge_e": -0.27}], "angles_degrees": {"Cl–Ti–Cl": [123], "Cl–Ti–O": [118, 119]}, "centre's_charge_e": {"intrinsic": 1.21, "Bader": 1.85}, "centre's_intrinsic_spin_population": 1.08, "dipole_moment_D": 3.95, "highest_filled_level_eV": -6.75, "orbital_gap_eV": 4.47, "zero_point_energy_kJ_per_mol": 264.3, "entropy_at_298_K_J_per_mol_K": 440, "strongest_harmonic_infrared_bands_[cm⁻¹,km/mol]": [[487, 179], [617, 57], [1070, 144], [1179, 254], [1199, 272]], "atoms_Å": "Ti 0.000 0.000 0.000; Cl 1.506 -0.024 1.633; Cl -2.138 -0.511 0.321; C 2.495 0.515 -2.953; C 0.990 0.672 -2.918; C 0.276 -0.240 -3.892; O 0.525 0.411 -1.612; H 2.877 0.765 -3.944; H 2.970 1.170 -2.223; H 2.772 -0.516 -2.727; H 0.727 1.713 -3.138; H 0.521 -1.284 -3.682; H 0.583 -0.014 -4.915; H -0.804 -0.115 -3.819"}}, {"species": "Cl", "name": "chlorine atom", "formula": "Cl", "smiles": "[Cl]", "spin": "doublet", "⟨S²⟩_in_ωB97M-V": 0.752}], "run_times": ["search over shapes, conformers and spins, with the learned potential OrbMol-v2, 2 runs (14 to 15 atoms): 60 to 80 s each on 4 vCPUs (AMD EPYC).", "PBE0-D3(BJ) relaxations and vibrations, in the DFT code, 2 runs (14 to 15 atoms): 339 to 439 s each on 8 vCPUs (AMD EPYC).", "single points in four functionals, with PBE0's charges and bond orders, in the DFT code, 2 runs (14 to 15 atoms): 134 to 219 s each on 8 vCPUs (AMD EPYC).", "PBE0-D3(BJ) relaxations and vibrations, in the DFT code (1 atoms): 5 s on 4 vCPUs (Intel Xeon).", "single points in four functionals, with PBE0's charges and bond orders, in the DFT code (1 atoms): 7 s on 4 vCPUs (Intel Xeon).", "CCSD(T) in a triple-zeta basis, and MP2 in a quadruple-zeta one, in the DFT code (15 atoms): 314 s on 16 vCPUs (AMD EPYC).", "CCSD(T) in a triple-zeta basis, and MP2 in a quadruple-zeta one, in the DFT code, in which at least one calculation stopped for want of memory (14 atoms): 259 s on 16 vCPUs (AMD EPYC).", "CCSD(T) in a triple-zeta basis, and MP2 in a quadruple-zeta one, in the DFT code (14 atoms): 824 s on 32 vCPUs (AMD EPYC).", "CCSD(T) in a triple-zeta basis, and MP2 in a quadruple-zeta one, in the DFT code (1 atoms): 4 s on 4 vCPUs (AMD EPYC).", "PBE0-D3(BJ) single points of the two unrelaxed fragments, in the DFT code (14 atoms): 30 s on 4 vCPUs (AMD EPYC)."]}